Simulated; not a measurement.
{"property": "capture of carriers at a defect's level", "host": "silicon", "formula": "Si", "space_group": "Fd-3m", "defect": "Ga on a site of Si next to an interstitial Fe", "symbol": "Ga_Si–Fe_i", "level": "(+1/0)", "series": ["Capture at the levels of Ga_Si–Fe_i in silicon", "Capture at the (+1/0) level of Ga_Si in silicon, alone and with a neighbouring defect", "Capture at the (+1/0) level of Fe_i in silicon, alone and with a neighbouring defect"], "method": "Every value is calculated by DFT, and not measured, in our plane-wave PAW DFT code. Each is under its method's name: the screened hybrid HSE06; DD-r²SCAN, which is r²SCAN with a share of 1/ε∞ = 0.089 of unscreened exact exchange; the middle-range hybrid HISS; or plain r²SCAN, whose gap is too narrow. The cell has 216 sites, on r²SCAN's lattice, with a shifted 2×2×2 k-mesh and smooth cutoffs centred on 390 eV (HSE06 and HISS) and 510 eV (DD-r²SCAN and r²SCAN). Each charge's start came from a search of many sites, shapes and spins in r²SCAN and HSE06, on an earlier build. HSE06 relaxed those starts. To find two states that a downhill path joins, one charge's structure is then given the other charge and relaxed. Each method relaxed both states at those spins, and followed each along the line through the minima, with closed shells kept unpolarised. Lower electronic states were searched for at both minima's structures, and not at the other points. The points take a looser SCF tolerance than the default, which moved a test's energy by under 0.2 meV. Where the carrier leaves its orbital on the defect, the difference of the two curves is extended as a straight line. Levels have Kumagai and Oba's correction (Phys. Rev. B 89, 195205), and count from that method's own band edges. Cross-sections follow Alkauskas, Yan and Van de Walle (Phys. Rev. B 90, 075202), on each method's anharmonic curves. All take HSE06's electron–phonon coupling with the bands within 26 meV of the edge, uncorrected for the cell's charge, and a point charge's Sommerfeld factor at HSE06's harmonic mean mass. That analysis is by our own code. There is no spin–orbit coupling, dispersion term, vibrational entropy or narrowing of the gap by vibrations.", "lab_check": {"result": "This kind missed most of the marks that were set before it was compared with measurements. Only its levels passed. The figures are HSE06's, mostly for Si, Ge and GaN, and no gate oxide or silicon nitride was checked.", "levels": "Passed in HSE06 and DD-r²SCAN, and missed in the other two. 55 of 57 were found, and missed by 0.13 eV on average (10% of the gap), and by up to 0.67. DD-r²SCAN's missed by 0.13, HISS's by 0.18 and r²SCAN's by 0.28. Differences within a host missed by 0.14 eV, which is 90% of their mean size, though those over 0.2 eV had the right sign in 93% of pairs. The only three in oxides (Ga₂O₃ and ZnO) were all about 0.4 eV too shallow (34 to 71% of their depth). HSE06's gaps of GaN and AlN are 8% too narrow, and the other hybrids' 5 to 16% too wide. Oxides' gaps may be further off.", "relaxation_energies": "Missed. 20 were too large by 0.17 eV on average (53% of the measured mean), as an offset and not a factor, and the other hybrids' were larger still. In GaN about 0.07 eV of that comes from how the measured ones are defined. Changes within a host were good to 28%, and those over 0.1 eV had the right sign in 96% of pairs. Ten phonon energies were 37% too low, largely as they leave out the ions beyond the cell.", "light": "Missed. All 16 energies were too low, by 0.45 eV on average (17%; DD-r²SCAN's missed by 12% and HISS's by 11%) and by up to 1.3 in ZnO, though changes over 0.2 eV within a host all had the right sign. Ten widths in GaN were within 11% on average, but their order was unreliable.", "cross_sections": "Missed badly. 30 of 44 got a value. The 16 that release under three times their relaxation energy were off by a median factor of 10, and by up to 10⁵. The other 14 were off by a median factor of about 6,000, and by up to 10¹⁰ or more, nearly all too low, as were all 7 at attractive centres.", "barriers": "Missed. The cross-sections' own had a value for only 11, which missed by 0.02 eV on average, or as much as their size. Of the 16 classical barriers on the curves, 8 were under 0.1 eV, and the rest were 0.12 to 2.3 eV. So a high barrier or a small cross-section here doesn't show that the real capture is slow."}, "known_error": "A random sample, of 69 levels of 25 defects, was repeated in HSE06 in a cell about twice as large, at one k-point. In gaps over 2 eV the levels moved by 0.3% of the gap on average, the relaxation energies by 1.5% of their mean and the barriers by 5% of theirs. In narrower gaps those were 1.3%, 7% and 27%, the last mostly in a few cases. Cross-sections typically moved under twofold, but at worst by over 10⁵ (in Ge). By the later, fuller set of those repeats, about one in nine distances between the minima, and one in seven Huang–Rhys factors, moved by 10% or more. Searching 26 crossings in all coordinates changed their barriers by about 20% of their mean, and lowered 5 by over 0.1 eV. In a small cell, VASP's HSE06 repeated 172 sums of the two relaxation energies to 0.3% of their mean in the wider gaps, and to 0.5% in the narrower. In one more it ended in another electronic state, and was 55% higher. A barrier that rests on an extended curve is rough. Searching 61 defects again, with three times the random moves, found a lower state at 7 of their 183 stable charges (4%).", "definitions": "Q is the mass-weighted distance along the straight line from the higher charge's minimum (x = 0) to the lower's (x = 1). A charge's relaxation energy is its energy at the other's structure above its own minimum. Its phonon energy is from the cell's curvature along Q about that minimum, and its Huang–Rhys factor counts the phonons in its relaxation. A barrier on the curves is the least classical energy at which the two states meet, with the carrier at its band's edge. Tunnelling or a crossing off the line can make a real activation energy far lower, and a repulsive centre's field adds to it. Marcus's is (released − λ)²/4λ, for the mean relaxation energy λ, where the two are within twofold. A capture is inverted if it releases more than the final charge's relaxation energy. Light's energies are vertical ones, between the level and that band's edge. They're given where they lie in the gap and both charges keep the carrier on the defect, and don't show that it glows. A width is at half height, for a Gaussian. It takes one vibration along the line for all those in the cell, and so is narrower than they would give wherever soft and stiff ones both take part. A cross-section is for direct capture by many phonons alone, into one final structure, and is the coefficient over √(3kT/m), with the density-of-states mass. It leaves out capture through excited or hydrogen-like states, other vibrations, Auger capture and light, so a real one can be far larger. The carrier is taken to be in its band, though many oxides trap holes by themselves. A host's atom between the sites, with an empty site beside it, has sometimes just swung aside by about 1 Å, with its bonds whole. A small v is a vacancy.", "notes_with_values_in_HSE06_unless_they_name_another_method": ["Some of these results are doubtful; see the notes after them."], "band_gap_eV": {"HSE06": 1.14, "DD-r²SCAN": 1.15, "HISS": 1.42, "r²SCAN": 0.77}, "level_above_valence_band_eV": {"HSE06": 0.24, "DD-r²SCAN": 0.19, "HISS": 0.35, "r²SCAN": 0.02}, "distance_between_the_minima_u½Å": {"HSE06": 1.33, "DD-r²SCAN": 1.42, "HISS": 1.34, "r²SCAN": 1.34}, "longest_move_of_an_atom_Å": {"HSE06": 0.14, "DD-r²SCAN": 0.15, "HISS": 0.14, "r²SCAN": 0.14}, "states": [{"charge": 1, "net_spin_μB": 4, "structure_in_HSE06": "One Ga lies on a 4-fold site of Si, with 4 Si at 2.34 to 2.49 Å and 1 Fe at 2.44 Å. One Fe lies between the sites, with 1 Ga at 2.44 Å and 9 Si at 2.46 to 2.88 Å. Those two atoms are 2.44 Å apart.", "relaxation_energy_eV": {"HSE06": 0.08, "DD-r²SCAN": 0.07, "HISS": 0.08, "r²SCAN": 0.06}, "phonon_energy_meV": {"HSE06": 19, "DD-r²SCAN": 18, "HISS": 20, "r²SCAN": 17}, "Huang_Rhys_factor": {"HSE06": 4.0, "DD-r²SCAN": 4.1, "HISS": 4.2, "r²SCAN": 3.4}}, {"charge": 0, "net_spin_μB": 3, "structure_in_HSE06": "One Ga lies on a 4-fold site of Si, with 4 Si at 2.33 to 2.44 Å and 1 Fe at 2.49 Å. One Fe lies between the sites, with 9 Si at 2.44 to 2.79 Å and 1 Ga at 2.49 Å. Those two atoms are 2.49 Å apart.", "relaxation_energy_eV": {"HSE06": 0.09, "DD-r²SCAN": 0.08, "HISS": 0.09, "r²SCAN": 0.07}, "phonon_energy_meV": {"HSE06": 21, "DD-r²SCAN": 19, "HISS": 22, "r²SCAN": 18}, "Huang_Rhys_factor": {"HSE06": 4.2, "DD-r²SCAN": 4.4, "HISS": 4.3, "r²SCAN": 3.9}}], "electron_capture": {"reaction": "Ga_Si–Fe_i(+1) + e⁻ → Ga_Si–Fe_i(0)", "centre": "attractive", "energy_released_eV": {"HSE06": 0.9, "DD-r²SCAN": 0.96, "HISS": 1.08, "r²SCAN": 0.75}, "barrier_rests_on_an_extended_curve_in": "HSE06, DD-r²SCAN, HISS and r²SCAN", "barrier_on_the_curves_eV": {"HSE06": 1.74, "DD-r²SCAN": 2.04, "HISS": 2.19, "r²SCAN": 1.65}, "Marcus's_barrier_eV": {"HSE06": 2.09, "DD-r²SCAN": 2.46, "HISS": "over 2.5", "r²SCAN": 1.83}, "emitted_light_eV": {"HSE06": 0.82, "DD-r²SCAN": 0.88, "HISS": 0.98, "r²SCAN": 0.68}, "its_width_at_0_K_eV": {"HSE06": 0.1, "DD-r²SCAN": 0.09, "HISS": 0.1, "r²SCAN": 0.09}, "absorbed_light_that_frees_the_carrier_eV": {"HSE06": 0.98, "DD-r²SCAN": 1.04, "HISS": 1.16}, "doubts_on_the_cross_section": "In HSE06 the capture releases over three times its relaxation energy, where one vibration gives far too little, and other routes usually take over. The coupling is that of one of several orbitals of nearly the same energy, so the carrier's own may differ. An attractive centre often captures much faster through its hydrogen-like states.", "direct_multiphonon_cross_section_at_300_K_cm²": {"HSE06": "under 1e-24", "DD-r²SCAN": "under 1e-24", "HISS": "under 1e-24", "r²SCAN": "under 1e-24"}, "in_HSE06": {"coupling_eV_per_u½Å": 0.014, "coupling_taken_at": "Ga_Si–Fe_i(+1)", "Sommerfeld_factor_at_300_K": 7.4}}, "hole_capture": {"reaction": "Ga_Si–Fe_i(0) + h⁺ → Ga_Si–Fe_i(+1)", "centre": "neutral", "energy_released_eV": {"HSE06": 0.24, "DD-r²SCAN": 0.19, "HISS": 0.35, "r²SCAN": 0.02}, "barrier_rests_on_an_extended_curve_in": "HSE06, DD-r²SCAN and HISS", "barrier_on_the_curves_eV": {"HSE06": 0.1, "DD-r²SCAN": 0.05, "HISS": 0.25, "r²SCAN": 0.01}, "Marcus's_barrier_eV": {"HSE06": 0.07, "DD-r²SCAN": 0.04, "HISS": 0.18, "r²SCAN": 0.01}, "emitted_light_eV": {"HSE06": 0.16, "DD-r²SCAN": 0.11, "HISS": 0.26}, "absorbed_light_that_frees_the_carrier_eV": {"HSE06": 0.32, "DD-r²SCAN": 0.27, "HISS": 0.44, "r²SCAN": 0.09}, "doubts_on_the_cross_section": "In HSE06 the capture releases over three times its relaxation energy, where one vibration gives far too little, and other routes usually take over.", "direct_multiphonon_cross_section_at_300_K_cm²": {"HSE06": 1.1e-17, "DD-r²SCAN": 4.1e-17, "HISS": 3.4e-19, "r²SCAN": 3.1e-17}, "its_range_among_the_hybrids_in_decades": 2.1, "in_HSE06": {"coupling_eV_per_u½Å": 0.0015, "coupling_taken_at": "Ga_Si–Fe_i(+1)", "Sommerfeld_factor_at_300_K": 1.0, "coefficient_at_300_K_cm³_per_s": 1.7e-10, "cross_section_cm²": {"150 K": 4.7e-18, "450 K": 1.8e-17}, "its_activation_energy_near_300_K_eV": 0.03}}, "agreement_between_methods": {"the_level_lies": {"in the gap's lower half": "HSE06, DD-r²SCAN, HISS and r²SCAN"}, "the_lower_barrier_on_the_curves_is": {"the hole's": "HSE06, DD-r²SCAN, HISS and r²SCAN"}, "the_electron's_capture_is": {"inverted": "HSE06, DD-r²SCAN, HISS and r²SCAN"}, "the_hole's_capture_is": {"inverted": "HSE06, DD-r²SCAN and HISS", "not inverted": "r²SCAN"}, "range_of_λ_among_the_hybrids_as_percent_of_its_mean": 12}, "atoms_in_HSE06": {"orbital_that_takes_the_carrier": "By Löwdin's projections at x = 0.5 and one k-point, which can make like atoms differ, it has 62% on Fe1 (mostly d) and 6% on Si8 (mostly p), and 4% on the half of the atoms that is furthest from the defect.", "bonds_and_near_distances_that_change_most_Å_from_+1_to_0": ["Si7–Fe1 2.570 → 2.444", "Si2–Fe1 2.804 → 2.696", "Si9–Fe1 2.883 → 2.792", "Si10–Fe1 2.884 → 2.792", "Si8–Fe1 2.720 → 2.792", "Si5–Fe1 2.626 → 2.696"], "columns": "atom | place at x = 0, in Å from the defect's middle | move to x = 1, in Å | moments at x = 0 and 1, in μB", "nearest_atoms": ["Fe1 | -0.67 -0.67 -0.77 | -0.09 -0.08 0.06 | 3.12 2.69", "Ga1 | 0.67 0.67 0.77 | 0.01 0.02 -0.04 | 0.08 0.03", "Si1 | 2.04 2.04 2.08 | -0.01 -0.01 0.00 | 0.01 0.00", "Si2 | -0.82 -0.81 2.03 | 0.02 0.02 -0.04 | 0.03 0.02", "Si3 | 0.62 -2.25 -2.16 | -0.02 0.05 0.01 | 0.06 0.04", "Si4 | -2.25 0.62 -2.16 | 0.05 -0.02 0.01 | 0.06 0.04", "Si5 | 1.95 -0.81 -0.77 | -0.01 0.01 0.02 | 0.07 0.02", "Si6 | -0.81 1.95 -0.77 | 0.01 -0.01 0.02 | 0.07 0.02", "Si7 | -2.18 -2.18 0.65 | -0.01 -0.01 -0.01 | 0.04 0.04", "Si8 | -0.79 -0.79 -3.48 | 0.01 0.01 -0.01 | 0.04 0.00", "Si9 | -3.55 -0.79 -0.74 | 0.01 0.00 0.00 | 0.01 0.00", "Si10 | -0.79 -3.55 -0.74 | 0.00 0.01 0.00 | 0.01 0.00"]}, "curves_in_HSE06": {"columns": "x | Q in u½Å | the cell's energy in eV above its own minimum, of Ga_Si–Fe_i(+1) | of Ga_Si–Fe_i(0). Brackets mark a point that the curve leaves out, as one charge's electrons are changing their state there or before it, and a dash one that wasn't obtained.", "points": ["-5.95 | -7.93 | 2.432 | –", "-4.24 | -5.65 | 1.376 | –", "-2.74 | -3.65 | 0.594 | –", "-1.34 | -1.79 | 0.143 | (0.335)", "0.00 | 0.00 | 0.000 | 0.086", "0.25 | 0.33 | 0.005 | 0.049", "0.50 | 0.67 | 0.020 | 0.022", "0.75 | 1.00 | 0.044 | 0.006", "1.00 | 1.33 | (0.076) | 0.000", "2.26 | 3.01 | (0.322) | 0.162", "3.37 | 4.50 | – | 0.633", "4.43 | 5.90 | – | 1.430", "5.46 | 7.28 | – | 2.661"]}, "host_crystal": {"primitive_cell_Å": ["0.0000 2.7221 -2.7221", "-2.7221 -2.7221 0.0000", "0.0000 2.7221 2.7221"], "supercell_matrix": [[-3, -6, -3], [-3, 0, 3], [-3, 0, -3]], "nearest_image_Å": 16.3, "means_over_directions_in_HSE06": {"optical_permittivity": 11.22, "static_permittivity": 11.2}, "masses_of_one_band_and_valley_in_HSE06": {"electron": {"density_of_states": 0.32, "harmonic_mean": 0.26}, "hole": {"density_of_states": 0.57, "harmonic_mean": 0.22}}}, "notes_on_the_results": {"notes_with_values_in_HSE06_unless_they_name_another_method": ["In HSE06, DD-r²SCAN, HISS and r²SCAN the carrier changes its orbital on the defect between the minima. The curves keep to one orbital, so barriers beyond that change are less sure."]}, "run_times": ["HSE06 relaxation and search for lower electronic states in our DFT code, 3 runs (217 atoms): 105 to 158 s each on one H100.", "HSE06 in our DFT code: both charges' relaxations, the points of both curves, and the searches for lower electronic states (217 atoms): 1,033 s on one H100.", "HSE06 relaxation of the perfect supercell, and band edges in the primitive cell, in our DFT code (216 atoms): 16 s on one H200.", "HSE06 electron–phonon couplings with the band edges in our DFT code (217 atoms): 436 s on one H100.", "DD-r²SCAN in our DFT code: both charges' relaxations, the points of both curves, and the searches for lower electronic states (217 atoms): 1,347 s on one H100.", "DD-r²SCAN relaxation of the perfect supercell, and band edges in the primitive cell, in our DFT code (216 atoms): 21 s on one H200.", "HISS in our DFT code: both charges' relaxations, the points of both curves, and the searches for lower electronic states (217 atoms): 1,114 s on one H100.", "HISS relaxation of the perfect supercell, and band edges in the primitive cell, in our DFT code (216 atoms): 29 s on one H200.", "r²SCAN in our DFT code: both charges' relaxations, the points of both curves, and the searches for lower electronic states (217 atoms): 7,342 s on 32 vCPUs (AMD EPYC 9755).", "r²SCAN relaxation of the perfect supercell, and band edges in the primitive cell, in our DFT code (216 atoms): 48 s on 32 vCPUs (AMD EPYC)."]}